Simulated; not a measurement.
{"formula": "TiRhPt2", "space_group": "P4/mmm", "property": "plasma frequency and Fermi velocity", "method": {"name": "r²SCAN", "program": "The DFT code and BoltzTraP2 26.3.1", "known_error": "In our tests on 28 metals, its plasma frequencies missed the measured ones by 13% in the median and were mostly too high, most of all in the magnets Fe and FeSn, at 1.7 and 2.6 times the measured."}, "notes": ["BoltzTraP2 interpolated the bands from 320 irreducible k-points. The sums over the Fermi surface are at 300 K, without spin–orbit coupling. The plasma frequency is Drude's, unscreened. All electrons are taken to have one mean free path λ, which isn't calculated. Correlations that make electrons heavier are left out."], "values": {"plasma_frequency_eV": 4.59, "rms_fermi_velocity_1e5_m_per_s": 4.25, "resistivity_times_mean_free_path_1e-16_ohm_m2": 10.9, "lowest_plasma_frequency_eV": 4.48, "highest_plasma_frequency_eV": 4.81, "resistivity_times_mean_free_path_along_best_axis_1e-16_ohm_m2": 9.76, "resistivity_times_mean_free_path_along_worst_axis_1e-16_ohm_m2": 11.5}, "structure": {"cell": {"a": 3.857, "c": 3.932}, "sites": [["Ti", "1a", 0, 0, 0], ["Rh", "1c", 0.5, 0.5, 0], ["Pt", "2e", 0, 0.5, 0.5]], "relaxed_in": "r²SCAN", "starting_structure": "a calculated one from the Alexandria database"}, "ground_state": {"method": "r²SCAN", "program": "dft", "energy_above_hull_meV_per_atom": 0, "magnetic_order": "none"}, "notes_on_the_results": {"notes": ["The plasma frequency is 4.48 eV in the ab plane and 4.81 along c, with a root mean square of 4.59. On their own k-mesh, these sums have 0.65 states per eV and atom at the Fermi level.", "The resistivity times λ is 11.5 × 10⁻¹⁶ Ω m² in the ab plane and 9.76 along c, with a harmonic mean of 10.9."]}, "run_times": {"this_property": ["r²SCAN single point with band energies, 3 runs (4 atoms, 686 k-points): from 9 s (bands at 320 k-points) to 13 s (bands at 128 k-points) on 4 vCPUs (AMD EPYC), summing to 32 s.", "BoltzTraP2, band interpolation and Boltzmann transport, 2 runs (4 atoms): 8 s (7 bands, 128 irreducible k-points) and 11 s (6 bands, 320 irreducible k-points) on 4 vCPUs (Intel Xeon).", "Together these used 3.4 vCPU-minutes."]}}